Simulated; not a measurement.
{"formula": "AgCu2PSe4", "space_group": "I-42m", "property": "self-trapping of a carrier as a small polaron", "of": {"carrier": "electron"}, "method": {"name": "r²SCAN supercell at one k-point, searched from several distortions in PBEsol, with the carrier's self-interaction avoided by taking its energy from an orbital of the distorted, neutral cell and its forces from a run with a twentieth of it", "program": "VASP 6.6.1, with our DFT code for the permittivities", "known_error": "In 34 cases in oxides and halides, of which only three were free holes, it agreed with measurement on whether a carrier traps itself."}, "notes": ["A starting distortion around a single atom was calculated for P and Cu, and for no other element.", "The remaining notes are on the crystal's structure and ground state.", "r²SCAN puts Cu's and Ag's filled d levels too high, so such a compound's gap is typically 0.6 to 1.1 eV too narrow, and can close."], "values": {"trapping_energy_eV": 0.0}, "structure": {"cell": {"a": 5.788, "c": 10.389}, "sites": [["Ag", "2a", 0, 0, 0], ["Cu", "4d", 0, 0.5, 0.25], ["P", "2b", 0, 0, 0.5], ["Se", "8i", 0.2214, 0.2214, 0.3693]], "relaxed_in": "r²SCAN", "starting_structure": "a calculated one from the Alexandria database"}, "ground_state": {"method": "r²SCAN", "program": "our DFT code", "energy_above_hull_meV_per_atom": 0, "magnetic_order": "none"}, "notes_on_the_results": {"notes": ["The supercell has 48 atoms, and its images lie 10.5 Å apart. In that cell, at one mean-value k-point, away from Γ, VASP relaxed two starting distortions with PBEsol, in which none bound the electron, and then the likeliest of them with r²SCAN. In r²SCAN, at that k-point, the undistorted cell's lowest empty orbital is 63% on Se, 20% on P, 10% on Cu and 7% on Ag, counting only what lies within spheres about the atoms, which would miss much of it if it is s-like.", "No self-trapped electron was found. From the likeliest starting structure it spread too far to count as localised in both functionals, even when the forces that it exerts on the atoms were artificially increased. So the trapping energy is given as 0. A large polaron, wider than the cell, isn't ruled out."]}, "run_times": {"this_property": ["Our DFT code, r²SCAN single point (8 atoms, 75 k-points): 7 s on 4 vCPUs (AMD EPYC).", "Our DFT code, r²SCAN DFPT permittivity and Born charges with their ground state (8 atoms, 75 k-points): 11 min on 4 vCPUs (AMD EPYC).", "Our DFT code, r²SCAN DFPT Γ-point phonons with their ground state (8 atoms, 75 k-points): 11 min on 16 vCPUs (AMD EPYC)."]}}